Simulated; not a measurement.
{"formula": "V2Fe3Al3", "space_group": "Immm", "property": "plasma frequency and Fermi velocity", "method": {"name": "r²SCAN", "program": "The DFT code and BoltzTraP2 26.3.1", "known_error": "In our tests on 28 metals, its plasma frequencies missed the measured ones by 13% in the median and were mostly too high, most of all in the magnets Fe and FeSn, at 1.7 and 2.6 times the measured."}, "notes": ["BoltzTraP2 interpolated the bands from 464 irreducible k-points. The sums over the Fermi surface are at 300 K, without spin–orbit coupling. The plasma frequency is Drude's, unscreened. All electrons are taken to have one mean free path λ, which isn't calculated. Correlations that make electrons heavier are left out.", "These are the figures of the magnetic order that is given, and can change much with that order.", "The remaining notes are on the crystal's structure and ground state.", "r²SCAN puts the magnetic metals Cr, Fe and Co too low in energy beside many of their compounds, so one that has been made can seem unstable, most of all where that element is among its competing phases.", "r²SCAN can give a metal moments that are too large, or that the real one lacks, and can choose the wrong order."], "values": {"plasma_frequency_eV": 2.8, "rms_fermi_velocity_1e5_m_per_s": 2.85, "resistivity_times_mean_free_path_1e-16_ohm_m2": 19.7, "lowest_plasma_frequency_eV": 0.89, "highest_plasma_frequency_eV": 3.87, "resistivity_times_mean_free_path_along_best_axis_1e-16_ohm_m2": 10.8, "resistivity_times_mean_free_path_along_worst_axis_1e-16_ohm_m2": 124}, "structure": {"cell": {"a": 3.01, "b": 4.163, "c": 16.368}, "sites": [["V", "4i", 0, 0, 0.2577], ["Fe", "2a", 0, 0, 0], ["Fe", "4j", 0.5, 0, 0.372], ["Al", "2c", 0.5, 0.5, 0], ["Al", "4j", 0.5, 0, 0.1211]], "relaxed_in": "r²SCAN", "starting_structure": "a calculated one from the Alexandria database"}, "ground_state": {"method": "r²SCAN", "program": "dft", "energy_above_hull_meV_per_atom": 64, "magnetic_order": "antiferromagnetic"}, "notes_on_the_results": {"notes": ["The plasma frequency is 3.87 eV along a, 2.79 along b and 0.89 along c, with a root mean square of 2.80. On their own k-mesh, these sums have 0.47 states per eV and atom at the Fermi level.", "The resistivity times λ is 10.8 × 10⁻¹⁶ Ω m² along a, 19.3 along b and 124 along c, with a harmonic mean of 19.7."]}, "run_times": {"this_property": ["r²SCAN single point with band energies, 5 runs (16 atoms, 432 k-points, spin-polarised): from 24 s (bands at 84 k-points) to 47 s (bands at 320 k-points) on 16 vCPUs, summing to 3.3 min.", "BoltzTraP2, band interpolation and Boltzmann transport, 3 runs (16 atoms, 26 bands): from 5 s (84 irreducible k-points) to 8 s (464 irreducible k-points) on 4 vCPUs (AMD EPYC), summing to 19 s.", "Together these used 54 vCPU-minutes."]}}